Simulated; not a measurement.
{"formula": "Ni3Bi2S2", "space_group": "C2/m", "property": "surface energy and work function", "of": {"face": "(1 1 0)", "terminations": ["S, with NiBi2 at 0.24 Å and 2 Ni at 1.53 Å beneath it as cut", "S, with 2 Ni at 1.53 Å beneath it as cut"]}, "method": {"name": "r²SCAN on a slab", "program": "dft", "known_error": "In our r²SCAN tests, work functions were 0.2 eV too low on average and up to 0.7 (37 faces of 16 crystals), and five elements' mean surface energies within 21% of measurement; compounds' are untested."}, "notes": ["The slab has no spin, so any moment that Ni would take up at the face is left out.", "The surface stress is rough: in our test on one face of a metal, it went from 0.8 to 1.9 N/m with the mesh and the thickness.", "The cut isn't flat, but goes round some atoms.", "The cut breaks 13.2 Ni–Bi (2.69 to 2.81 Å), 2.2 Ni–Ni (2.78 Å) and 2.2 Ni–S (2.17 Å) bonds per nm², besides 26.3 Bi–S (3.38 to 3.59 Å) contacts, for the two new faces together.", "The slab's two sides differ, so its energy and stress are their means, and any pair of numbers is in the order of the terminations.", "The slab is bare and stoichiometric. A learned potential (PET-OMat) chose its cut and starting positions, from which r²SCAN relaxed it, with its middle held. A reconstruction may have been missed, and no other thickness was tried.", "The values leave out spin–orbit coupling.", "The remaining notes are on the crystal's structure and ground state.", "A measured crystal that otherwise matches it is reported with a distortion to a lower symmetry, which the calculated one lacks."], "caution": "Some of these results are doubtful; see the notes after them.", "structure": {"cell": {"a": 11.111, "b": 8.07, "c": 8.059, "beta": 45.48}, "sites": [["Ni", "4e", 0.25, 0.25, 0], ["Ni", "4g", 0, 0.2309, 0], ["Ni", "4i", 0.2286, 0, 0.2883], ["Bi", "4i", 0.0032, 0, 0.2438], ["Bi", "4i", 0.4922, 0, 0.7819], ["S", "8j", 0.2274, 0.2691, 0.2893]], "relaxed_in": "r²SCAN", "starting_structure": "a measured one from the Crystallography Open Database", "slab": {"atoms": 28, "thickness_A": 11.3, "surface_cell": {"a": 6.87, "b": 7.02, "gamma": 70.9}}}, "values": {"mean_surface_energy_J_per_m2": 0.72, "work_function_eV": [4.36, 5.32], "mean_tensile_surface_stress_averaged_over_directions_N_per_m": 0.2, "outer_atoms_move_out_from_slab_middle_A": [{"S": -0.18}, {"S": -0.5}]}, "ground_state": {"method": "r²SCAN", "program": "dft", "energy_above_hull_meV_per_atom": 0, "magnetic_order": "none"}, "notes_on_the_results": {"notes": ["Relaxing moves S atoms by up to 1.3 Å, so the values are of a face that has rearranged, and may no longer end as it was cut.", "The remaining notes are on the crystal's structure and ground state.", "The crystal's relaxation began in space group C2/m with 28 atoms in the primitive cell, and ended within 0.03 Å of a smaller cell in that group.", "Spin–orbit coupling takes the ground state's density of states at the Fermi level from 0.29 to 0.39 per eV per atom."]}, "run_times": {"this_property": ["The learned potential PET-OMat, first guess at the structure, which DFT may not use (14 atoms): 12 s on 4 vCPUs (Intel Xeon).", "The learned potential PET-OMat, screening and relaxations of candidate slabs, 3 runs (at most 112 atoms): from 2.2 min (1 face) to 5.0 min (14 faces) on 16 vCPUs, summing to 9.5 min.", "r²SCAN relaxation in a fixed cell (28 atoms, 36 k-points, cell with vacuum, 6 steps): 3.0 min on 4 vCPUs (Intel Xeon 6975P-C).", "r²SCAN relaxation in a fixed cell, 3 runs (cell with vacuum, 7 steps): from 62 s (28 atoms, 36 k-points) to 3.0 min (56 atoms, 18 k-points) on 16 vCPUs, summing to 6.1 min.", "r²SCAN single point, 2 runs: 1.9 min (14 atoms, 768 k-points) and 2.3 min (28 atoms, 64 k-points, cell with vacuum) on 4 vCPUs (Intel Xeon).", "r²SCAN single point, 6 runs: from 71 s (14 atoms, 768 k-points) to 3.7 min (28 atoms, 480 k-points) on 16 vCPUs (Intel Xeon), summing to 14 min.", "Together these used 8.4 vCPU-hours.", "These runs were for 4 cuts of its faces together."]}}